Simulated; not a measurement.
{"formula": "YGaO3", "space_group": "Pnma", "property": "point defect", "of": {"defect": "Ga on Y's site"}, "method": {"name": "DD-RSH-CAM supercell at one k-point, with the atoms held where r²SCAN left them after a search in PBEsol, and corrected for its size", "program": "VASP 6.6.1, with our DFT code for the band gap and the permittivities, and pydefect 0.10.1 for the correction", "known_error": "This sort of defect wasn't checked systematically, but donors' levels deeper than 0.1 eV were 0.4 eV from measured ones on average, and anion vacancies' 0.2 eV."}, "notes": ["Charges from +2 to −2 were calculated, in a supercell of 80 atoms whose images lie 10.5 Å apart. There, at one mean-value k-point, away from Γ, VASP relaxed 16 defect structures with PBEsol, and then, with r²SCAN, the best at each charge that the defect held. A relaxation stops, often at its first step in the second functional, once it is predicted to gain under 4 meV more in the first or 8 meV in the second, and that gain is counted. One that runs out of steps may have up to 50 meV left. The size correction (after Kumagai and Oba) uses a static permittivity of 17.5 to 19.9 by axis.", "The remaining notes are on the crystal's structure and ground state.", "The gap in r²SCAN is typically 20 to 30% too narrow, by our tests."], "caution": "Some of these results are doubtful; see the notes after them.", "structure": {"cell": {"a": 5.536, "b": 7.545, "c": 5.256}, "sites": [["Y", "4c", 0.0671, 0.25, 0.4821], ["Ga", "4a", 0, 0, 0], ["O", "4c", 0.4651, 0.25, 0.6057], ["O", "8d", 0.197, 0.5543, 0.6952]], "relaxed_in": "r²SCAN", "starting_structure": "a calculated one from the Materials Cloud three-dimensional crystals database, as copied in the data set Massive Atomic Diversity"}, "values": {"host_band_gap_eV": 7.0, "stable_charges": [2, 1, 0, -2], "further_charges_may_be_stable": true, "transition_levels": [{"charges": "+2/+1", "above_valence_band_eV": 1.1, "below_conduction_band_eV": 5.9}, {"charges": "+1/0", "above_valence_band_eV": 1.32, "below_conduction_band_eV": 5.68}, {"charges": "0/-2", "above_valence_band_eV": 5.59, "below_conduction_band_eV": 1.41}]}, "ground_state": {"method": "r²SCAN", "program": "our DFT code", "energy_above_hull_meV_per_atom": 31, "magnetic_order": "none"}, "notes_on_the_results": {"notes": ["VASP then ran DD-RSH-CAM on five of the defect's structures and on the perfect cell, with the atoms held. Those are the states that were stable in r²SCAN or might become so, and the hybrid hasn't tested any other charge. The valence-band top is the perfect cell's highest level, moved by r²SCAN's step from its k-point to the true top, and the gap of 7.0 eV is DD-RSH-CAM's by our DFT code. DD-RSH-CAM's share of exact exchange falls from 100% at short range to 24% at long range, which is the inverse of the crystal's electronic permittivity, and is half way between at 0.3 Å.", "As the Fermi level rises through the gap, the defect's charge goes from +2 to +1, then 0, then −2. (+2/+1) lies 1.10 eV above the valence-band top and 5.90 eV below the conduction-band bottom. (+1/0) lies 1.32 eV above the valence-band top and 5.68 eV below the conduction-band bottom. (0/−2) lies 5.59 eV above the valence-band top and 1.41 eV below the conduction-band bottom. It takes more than one electron at once, but there the charge −1 lies 0.08 eV higher, so near that a negative U isn't shown.", "Counting from the valence-band top, the study from r²SCAN's energies, in HSE06's gap of 5.8 eV, has (+1/0) at 0.76 eV; (0/−2) at 4.75 eV. That puts (+1/0) 5.06 eV and (0/−2) 1.06 eV below HSE06's conduction-band bottom. That study's energy at a charge of +1 isn't plain r²SCAN's, whose self-interaction tends to spread a carrier. The trapped hole's energy is taken from its orbital, as calculated in the same structure without that carrier.", "At a charge of 0, it has 6 O at 1.89 to 2.80 Å, where Y had 8 O at 2.24 to 2.65 Å (of which 2 O are now 2.96 Å away), and lies 0.3 Å off the site. At a charge of +1, with one unpaired electron and 60% of the atoms' spin on one O, it has 5 O at 1.88 to 2.79 Å, where Y had 8 O at 2.24 to 2.65 Å (of which 3 O are now 2.89 to 3.07 Å away), and lies 0.4 Å off the site. At a charge of −2, it has 3 O at 2.27 Å, where Y had 8 O at 2.24 to 2.65 Å (of which 5 O are now 2.76 to 2.91 Å away), and lies 0.3 Å off the site. At a charge of +2, it has 6 O at 1.96 to 2.71 Å, where Y had 8 O at 2.24 to 2.65 Å (of which 2 O are now 2.61 to 3.07 Å away), and lies 0.5 Å off the site, and one O atom has moved 1.3 Å off its site.", "At a charge of +2, DD-RSH-CAM leaves a force of 1.2 eV/Å, net of any in the perfect cell, on an atom, so that state might gain up to some tenths of an eV by relaxing. With self-interaction taken out, the study in r²SCAN traps a hole 0.76 eV from the valence-band top, at a charge of +1. Methods can differ by half an eV or more on such a carrier, even on one structure.", "An electron that might trap itself beside it wasn't sought. Places off the site weren't searched at a charge of 0, and so small an ion may lie lower at one. This Ga has no valence electron left to give once the defect's charge is 0, so at +2 the further holes are on the host's atoms, some of which may have formed a new bond. Only the nearest neighbours are listed, so longer bonds may be left out.", "The charge +1 is stable by only 0.11 eV, which is within this method's error, so it may not be stable at all. In the study in r²SCAN, the last hole at a charge of +2 is bound hardly more deeply, if at all, than one that traps itself in the perfect crystal, which gains 0.55 eV with its self-interaction avoided. So it may belong or pass to the host, and that charge may not be stable. In our tests on nine oxides of Zn, Cd or main-group metals, DD-RSH-CAM's gap was always wider than the measured one, by 0.7 eV on average. So this gap may be too wide, and levels may lie nearer one edge or both than is given."]}, "run_times": {"this_property": ["Our DFT code, r²SCAN DFPT permittivity and Born charges with their ground state (20 atoms, 54 k-points, further k-points of its own for the field's response): 86 s on 4 vCPUs (Intel Xeon Platinum 8259CL).", "Our DFT code, RPA@r²SCAN dielectric matrix at one q-point with its ground state (20 atoms, 2 k-points, 916 empty bands, 150 eV screening cutoff): 16 s on 16 vCPUs (AMD EPYC).", "Our DFT code, DD-RSH-CAM single point (20 atoms, 24 k-points): 34 s on 16 vCPUs (AMD EPYC).", "Our DFT code, DD-RSH-CAM's screened stand-in single point with band energies (20 atoms, 24 k-points, bands at 2 k-points): 46 s on 16 vCPUs (AMD EPYC).", "Our DFT code, r²SCAN single point (20 atoms, 54 k-points): 10 s on 4 vCPUs (AMD EPYC).", "Our DFT code, HSE06 single point with band energies (20 atoms, 24 k-points, bands at 2 k-points): 43 s on 16 vCPUs (AMD EPYC).", "Our DFT code, r²SCAN single point with band energies (20 atoms, 96 k-points, bands at 4 k-points): 16 s on 4 vCPUs (AMD EPYC).", "Our DFT code, r²SCAN DFPT Γ-point phonons, permittivity and Born charges with their ground state (20 atoms, 54 k-points, further k-points of its own for the field's response): 30 s on 16 vCPUs (AMD EPYC).", "pydefect, finite-size charge corrections, 29 runs: 2 to 3 s each on 4 vCPUs, summing to 77 s.", "Its runs, timed or not, include those on the perfect crystal, and the semilocal search for the defect's structures."]}}